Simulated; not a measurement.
{"formula": "Ti2VMo5", "space_group": "I4/mmm", "property": "optical response and colour of a metal", "method": {"name": "r²SCAN", "program": "dft", "known_error": "In our tests on 21 metals, its reflectance near 633 nm missed the measured one by 4 percentage points in the median, but by 19 to 28 in copper, TiN and AuAl₂, and in an earlier test by 38 in VN."}, "notes": ["The spectrum is that of independent particles, without local fields or spin–orbit coupling. The free electrons' damping isn't calculated, but taken as 0.1 eV. The transitions between bands are smeared by 0.1 eV, and their lifetimes, which would smooth peaks and dips, are left out.", "A reflectance is a flat surface's at normal incidence, and the colour is that of its mirror reflection in daylight. They and ε are means over polarisations. The film is free-standing and has that mean ε, and the sunlight is AM1.5G. The sphere is far smaller than the wavelength, and a value for a range is a mean over photon energy.", "The lowest plasmon is taken as the first energy at which ε₁ rises through zero with an ε₂ under 2, or under 5 if that zero is sharp. The strongest peak of energy loss can lie far higher. Over 8 eV ε₁ often grazes zero, so the plasmon can be many eV wide, and another zero could have counted. Its energy hasn't been tested against measurement."], "values": {"unscreened_plasma_energy_of_free_electrons_eV": 7.46, "least_unscreened_plasma_energy_over_polarisations_eV": 7.4, "polarisation_of_plasmon_and_onset": "none, as they are those of the mean ε", "lowest_plasmon_eV": 11.16, "interband_onset_eV": null, "reflectance_percent": {"450 nm": 59, "550 nm": 61, "633 nm": 61, "650 nm": 61}, "permittivity_at_633_nm": {"ε1": -3.4, "ε2": 28}, "interband_ε2": {"0.5 eV": 84, "0.75 eV": 41, "1 eV": 30, "1.25 eV": 27, "1.5 eV": 26, "2 eV": 27, "3 eV": 20, "5 eV": 14}, "plasmonic_quality_−ε1/ε2_at_633_nm": 0.12, "colour_CIELAB": {"L*": 82, "a*": -1, "b*": 2, "C*": 2}, "sunlight_absorbed_by_an_opaque_piece_percent": 32, "daylight_through_a_10_nm_film_percent": 15, "width_of_hyperbolic_range_eV": 0.0, "absorption_of_a_small_sphere_in_water_um2_per_um3": {"400 to 700 nm": 11, "700 to 1350 nm": 4.0}, "mean_interband_ε2_from_800_to_2500_nm": 37}, "structure": {"cell": {"a": 6.252, "c": 6.244}, "sites": [["Ti", "4c", 0, 0.5, 0], ["V", "2a", 0, 0, 0], ["Mo", "2b", 0, 0, 0.5], ["Mo", "8f", 0.25, 0.25, 0.25]], "relaxed_in": "r²SCAN", "starting_structure": "a calculated one from the Alexandria database"}, "ground_state": {"method": "r²SCAN", "program": "dft", "energy_above_hull_meV_per_atom": 69, "magnetic_order": "none"}, "notes_on_the_results": {"notes": ["The free electrons' plasma energy is 7.46 eV (7.4 across c and 7.6 along c). The mean ε₁ first rises through zero at 3.28 eV, but with an ε₂ of 19 that is too damped to count as a plasmon. The lowest zero that is sharp, or has little loss, is the plasmon at 11.16 eV.", "Up to 8 eV, the mean ε₂ of the transitions between bands has a local peak of 26 at 3.8 eV. It is already over 1 at 0.3 eV, the lowest energy that is looked at, so no onset is given. A clear window, in which it stays under 1 just above the plasmon, is looked for only where the plasmon lies under 5 eV.", "The absorption of a small sphere of it in water has no strong, clear peak between 0.5 and 5 eV, but rises to 29 μm² per μm³ by 5 eV. The sphere's plasmon needs ε₁ near −3.5 and a small ε₂."]}, "run_times": {"this_property": ["r²SCAN single point with independent-particle optics (8 atoms, 8×8×8 k-mesh, 134 bands, k·p interpolation between the k-points): 57 s on 4 vCPUs (AMD EPYC)."]}}